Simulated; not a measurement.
{"formula": "Sr2FeWO6", "space_group": "P-1", "property": "effective masses", "method": {"name": "r²SCAN+U without spin–orbit coupling or phonons, as the bare bands' conductivity masses, averaged over each edge's carriers at 300 K", "program": "The DFT code and BoltzTraP2 26.3.1"}, "notes": ["A carrier's mass is the harmonic mean over directions.", "The distance to the next band is the least at one k-point, among the states within 0.1 eV of the edge.", "Spin–orbit coupling on its heavy atoms can change the masses markedly.", "The moments are held in their order, which a real crystal may have lost at 300 K. Another order, even of nearly the same energy, can halve or double a heavy mass.", "Values are capped at 50 mₑ. A heavier mass is only rough, and the interpolation's noise can make it far too light.", "These masses can depend strongly on the U, and with the same U two codes differed by a quarter in one of our tests. Real carriers in such a crystal may hop as small polarons, which are left out.", "The remaining notes are on the crystal's structure and ground state.", "In our tests on oxides, the gap in r²SCAN with a U missed measured ones by 0.5 eV on average, and was about as often too wide as too narrow.", "r²SCAN+U can choose the wrong magnetic order, or give one to a crystal that really has none."], "caution": "Some of these results are doubtful; see the notes after them.", "structure": {"cell": {"a": 5.578, "b": 5.693, "c": 9.709, "alpha": 89.21, "beta": 73.24, "gamma": 60.29}, "sites": [["Sr", "2i", 0.2516, 0.3795, 0.1265], ["Sr", "2i", 0.2516, 0.8745, 0.6219], ["Fe", "1a", 0, 0, 0], ["Fe", "1g", 0, 0.5, 0.5], ["W", "2i", 0.495, 0.2479, 0.7515], ["O", "2i", 0.211, 0.1439, 0.8463], ["O", "2i", 0.2294, 0.6526, 0.3475], ["O", "2i", 0.2659, 0.5912, 0.8802], ["O", "2i", 0.287, 0.0929, 0.3793], ["O", "2i", 0.2732, 0.4173, 0.6194], ["O", "2i", 0.299, 0.9139, 0.1165]], "relaxed_in": "r²SCAN+U (U = 2.5 eV on Fe and 3 eV on W)", "starting_structure": "a calculated one from the Materials Project"}, "values": {"electron_mass_mₑ": 2.1, "electron_masses_by_direction_mₑ": {"at 2° from a": 0.98, "at 7° from [01−1]": 3.2, "at 28° from [1−1−1]": 14}, "electron_density_of_states_mass_mₑ": 3.0, "effective_density_of_conduction_states_at_300_K_per_cm3": 1.3e+20, "distance_to_the_next_conduction_band_of_its_spin_eV": 0.0, "hole_mass_mₑ": 28, "hole_masses_by_direction_mₑ": {"at 3° from [1−1−1]": 16, "at 2° from a": 25, "at 31° from the normal to the ac plane": "over 50"}, "hole_density_of_states_mass_mₑ": 17, "effective_density_of_valence_states_at_300_K_per_cm3": 1.7e+21, "distance_to_the_next_valence_band_of_its_spin_eV": 0.02}, "ground_state": {"method": "r²SCAN+U", "program": "dft", "energy_above_hull_meV_per_atom": 0, "magnetic_order": "antiferromagnetic"}, "notes_on_the_results": {"notes": ["Holes: 15.8 mₑ at 3° from [1−1−1], 25.2 at 2° from a and 350 at 31° from the normal to the ac plane, with a harmonic mean of 28.3. Their density-of-states mass, with all bands and valleys, is 16.7 mₑ. At the edge's own wavevector, the next band of its spin lies 0.14 eV lower. Among the states within 0.1 eV of the edge, that vertical distance falls to about 0.02 eV.", "The magnetic cell is twice as large as the crystal's primitive cell. That folds the bands, so the next band can be the same one, brought from another wavevector.", "The remaining notes are on the crystal's structure and ground state.", "The lowest calculated mixture of competing phases rests on the fitted energy of Fe, with which that metal's compounds are usually off by 0.1 eV for each of its atoms, and seldom by over 0.3. Alloys and other metal-rich compounds of Fe are left out in r²SCAN+U, and one of them might lower the mixture."], "on_the_method": {"known_error": "We have no test on magnets or on bands as narrow as its holes', whose masses depend strongly on the functional and the U, and whose real carriers often hop as small polarons."}}, "run_times": {"this_property": ["r²SCAN+U single point with band energies, 6 runs (40 atoms, 84 k-points, spin-polarised): from 50 s (bands at 1 k-point) to 5.3 min (bands at 320 k-points) on 16 vCPUs (AMD EPYC), summing to 18 min.", "BoltzTraP2, band interpolation and Boltzmann transport (40 atoms, 20 bands, 590 irreducible k-points): 11 s on 4 vCPUs (AMD EPYC).", "Together these used 4.8 vCPU-hours."]}}